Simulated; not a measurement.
{"formula": "Mg6CrN5", "space_group": "P6_3/mcm", "property": "refractive index and optical absorption", "method": {"name": "r²SCAN by independent particles, moved to HSE06's gap, without excitons, local fields, phonons or spin–orbit coupling", "program": "dft", "known_error": "We have no test on magnets, and in our tests on 54 other crystals with direct gaps over 1.2 eV, it missed the refractive index measured below the gap by 3% on average."}, "notes": ["HSE06 can open a false gap in a magnetic chalcogenide, pnictide or intermetallic compound of V, Cr, Fe, Co or Ni that is really a metal, or make a real gap far too wide: in one of our tests three times the measured one.", "The onsets share the error of HSE06's gap. In our tests on 44 magnetic insulators of 3d metals, HSE06 missed the measured gap, mostly an edge of absorption, by 0.7 eV on average, and was usually too wide.", "The remaining notes are on the crystal's structure and ground state.", "r²SCAN can choose the wrong magnetic order, or give one to a crystal that really has none."], "caution": "Some of these results are doubtful; see the notes after them.", "values": {"refractive_index_at_long_wavelengths": 2.25, "electronic_permittivity": 5.08, "refractive_index_at_589_nm": 2.44, "refractive_index_at_589_nm_by_polarisation": {"across c": 2.43, "along c": 2.47}, "birefringence_at_long_wavelengths": 0.077, "birefringence_at_589_nm": 0.243, "abbe_number": null, "onset_of_direct_absorption_at_1_per_μm_eV": 2.25, "onset_above_band_gap_eV": 0.1, "onset_of_direct_absorption_at_10_per_μm_eV": 3.4, "direct_absorption_at_589_nm_per_μm": 0, "efficiency_of_an_ideal_solar_cell_0.5_μm_thick_by_direct_absorption_percent": 8.9}, "structure": {"cell": {"a": 5.609, "c": 10.882}, "sites": [["Mg", "12k", 0.4082, 0, 0.1155], ["Cr", "2a", 0, 0, 0.25], ["N", "4d", "1/3", "2/3", 0], ["N", "6g", 0.6886, 0, 0.25]], "relaxed_in": "r²SCAN", "starting_structure": "a guess, made by putting other elements into a known structure and scaling its cell"}, "ground_state": {"method": "r²SCAN", "program": "dft", "energy_above_hull_meV_per_atom": 127, "magnetic_order": "antiferromagnetic"}, "notes_on_the_results": {"notes": ["Every transition is moved up by 1.24 eV, which makes the least direct gap 2.25 eV, as in HSE06. The band gap in HSE06 is 2.15 eV, and without phonons nothing is absorbed between the two.", "The transition across r²SCAN's least direct gap, at L, is weak: its Kane energy 2|p|²/m is 0.02 eV, as a mean over polarisations (0.03 across c and 0.00 along c). The first transition at that point whose mean Kane energy is 1 eV or more lies 2.69 eV higher.", "Some polarisation reaches 1 per μm at 2.25 eV, but from 2.39 to 2.72 eV none does, and only at 2.80 eV do they all. By axis, it is first reached at 2.25 eV across c and 2.73 eV along c. In between, the strongest absorption falls back to 0.00 per μm, at 2.44 eV.", "Up to 9 eV, the mean ε₂, smoothed, has peaks of 4.4 at 3.9 eV, 5.8 at 6.3 eV and 6.4 at 7.5 eV.", "The mean index rises by 0.0426 from 656 to 486 nm, for an Abbe number of 34.0, which doesn't count, since the crystal absorbs at or near those wavelengths.", "Sunlight (AM1.5G) offers 11.6 mA/cm² above the band gap of 2.15 eV, of which a film 500 nm thick on a mirror, with no reflection at its front, absorbs 5.3 by direct transitions. With only the radiative loss of a perfect absorber with that gap, a film's efficiency would be 8.9%. That is as uncertain as the absorption near the edge.", "The shift exceeds the gap that it corrects, so the strength of the absorption near the edge is uncertain. Where that absorption is strong, the index is uncertain too, even at long wavelengths. In a magnet one shift for all transitions is crude, and those within an ion's own shell, which colour many such crystals, are missing. Its magnetic order, with its orbitals, has less symmetry than the given structure, and so adds to any difference between polarisations. Domains, or warmth, would average that part out.", "The order of its spins splits polarisations that the given structure makes alike, so the spread of the onsets is unsure, and the birefringence may owe something to that order.", "A weaker band lies below the main absorption, and the onset at 1 per μm may be either's.", "The remaining notes are on the crystal's structure and ground state.", "A distortion to a lower symmetry shifts atoms by up to 0.07 Å, which is averaged out in the structure that is given.", "Without a U, the gap in r²SCAN of a compound with moments on an open d shell can be several times too narrow."]}, "run_times": {"this_property": ["HSE06 single point with band energies (24 atoms, 32 k-points, bands at 1 k-point, spin-polarised): 1.8 min on 16 vCPUs (AMD EPYC).", "r²SCAN single point with independent-particle optics, 2 runs (24 atoms, 144 k-points, spin-polarised): 46 s (1 k-point for the optics, 41 empty bands) and 7.8 min (77 empty bands) on 16 vCPUs (AMD EPYC).", "Together these used 2.8 vCPU-hours."]}}